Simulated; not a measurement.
{"formula": "Co8RhSe8", "space_group": "Fm-3m", "property": "electric field gradients and quadrupole couplings", "method": {"name": "r²SCAN", "program": "dft", "known_error": "In our tests on 74 crystals, none a known magnet or with a U, 83 quadrupole couplings lay typically 10% from the measured ones, but small ones can be far off, and in four salts with nearly degenerate d orbitals Fe's Mössbauer splittings were mostly 1.6 to 3 times too large."}, "notes": ["The gradients are for atoms at rest. Vzz is the tensor's principal value of largest size. A coupling is the size of eQVzz/h, for the isotope's tabulated quadrupole moment Q (Stone, IAEA, INDC(NDS)-0833, 2021). A site's number counts its element's sites in the structure's order.", "The remaining notes are on the crystal's structure and ground state.", "r²SCAN can give a metal moments that are too large, or that the real one lacks, and can choose the wrong order.", "r²SCAN puts the magnetic metals Cr, Fe and Co too low in energy beside many of their compounds, so this crystal's energy above the hull may be too high."], "caution": "Some of these results are doubtful; see the notes after them.", "values": {"sites": {"Co": {"Vzz_1e21_V_per_m2": 3.17, "asymmetry": 0.41, "Vzz_axis": "towards a neighbouring Se", "isotope": "59Co", "quadrupole_coupling_size_MHz": 32.2, "highest_NQR_line_MHz": 6.78}, "Rh": {"Vzz_1e21_V_per_m2": -0.65, "asymmetry": 0.34}, "Se1": {"Vzz_1e21_V_per_m2": -5.02, "asymmetry": 0.71}, "Se2": {"Vzz_1e21_V_per_m2": 5.5, "asymmetry": 0.77}}}, "structure": {"cell": {"a": 10.488}, "sites": [["Co", "32f", 0.3776, 0.3776, 0.3776], ["Rh", "4a", 0, 0, 0], ["Se", "8c", 0.25, 0.25, 0.25], ["Se", "24e", 0.2398, 0, 0]], "relaxed_in": "r²SCAN", "starting_structure": "a guess, made by putting other elements into another crystal's structure, and relaxing or resizing it with learned potentials"}, "ground_state": {"method": "r²SCAN", "program": "dft", "energy_above_hull_meV_per_atom": 68, "magnetic_order": "antiferromagnetic"}, "notes_on_the_results": {"notes": ["By Löwdin's projections, Co's d orbitals hold 7.90 electrons, and dxy + dx²−y² − (dxz + dyz)/2 − dz² is +0.10, with z along the axis of Vzz. These counts move charge from anions to cations, so they compare only between sites with like neighbours, and to about 0.03 electron. A positive imbalance makes Vzz more positive, but uneven p orbitals, which aren't counted, often outweigh it.", "At Rh, Se1 and Se2, a coarser mesh of k-points may change the gradient by up to a quarter, or by 0.04 × 10²¹ V/m² where it is small.", "The gradients are those of the magnetic state, whose order, uneven filling of the orbitals or slight distortion can give a site a gradient or an asymmetry that the structure's symmetry forbids. Where it makes a site's atoms differ, the largest is given. Vzz runs from +3.02 to +5.50 at Se2. An NQR line leaves out the hyperfine field of that order, which would split it.", "The remaining notes are on the crystal's structure and ground state.", "In its magnetic order, a distortion strains the crystal by up to 0.7%, which is averaged out in the structure that is given."]}, "run_times": {"this_property": ["r²SCAN single point with electric field gradients, 2 runs (34 atoms, spin-polarised): 2.4 min (108 k-points) and 3.8 min (192 k-points) on 16 vCPUs (Intel Xeon).", "r²SCAN single point (34 atoms, 216 k-points, spin-polarised): 2.4 min on 16 vCPUs (AMD EPYC).", "Together these used 2.3 vCPU-hours."]}}